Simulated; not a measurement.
{"formula": "Sr7Re4O19", "space_group": "C2/m", "property": "band gap and magnetic moments under pressure", "method": {"name": "r²SCAN, from cells of slightly less and more volume with the shape and atoms relaxed, at 0 K", "program": "dft", "known_error": "In our tests of r²SCAN on nine mostly stiff crystals without moments, the gap's dE/d ln V was on average 1.0 eV from the measured one and its dE/dP 7 meV per GPa, though a soft crystal's error per GPa can be many times that, and those tests say nothing of a magnet's slopes."}, "notes": ["The remaining notes are on the crystal's structure and ground state.", "The ground state's band edges weren't searched for again with spin–orbit coupling, so its gap with that may be too wide. The ground state's two gaps alone don't show whether spin–orbit coupling has inverted the bands.", "The magnetic orders were compared without spin–orbit coupling, which is strong on Re, and can change which is lowest.", "r²SCAN can choose the wrong magnetic order, or give one to a crystal that really has none."], "caution": "Some of these results are doubtful; see the notes after them.", "structure": {"cell": {"a": 13.668, "b": 5.581, "c": 10.385, "beta": 98.59}, "sites": [["Sr", "2a", 0, 0, 0], ["Sr", "4i", 0.0841, 0, 0.6655], ["Sr", "4i", 0.2904, 0, 0.9107], ["Sr", "4i", 0.3601, 0, 0.5437], ["Re", "4i", 0.17, 0, 0.2814], ["Re", "4i", 0.4657, 0, 0.1763], ["O", "2b", 0, 0.5, 0], ["O", "4i", 0.1017, 0, 0.4291], ["O", "4i", 0.1952, 0, 0.1151], ["O", "4i", 0.4543, 0, 0.3538], ["O", "8j", 0.0704, 0.2558, 0.2156], ["O", "8j", 0.1248, 0.255, 0.8741], ["O", "8j", 0.2436, 0.2603, 0.6532]], "relaxed_in": "r²SCAN", "starting_structure": "a measured one from the Crystallography Open Database"}, "values": {"gap_slope_with_pressure_meV_per_GPa": -8.5, "gap_slope_with_log_volume_eV": 0.99, "least_direct_gap_slope_with_log_volume_eV": 0.71, "log_moment_slope_with_log_volume": 0.88, "hydrostatic_bulk_modulus_GPa": 116}, "ground_state": {"method": "r²SCAN", "program": "dft", "energy_above_hull_meV_per_atom": 0, "band_gap_eV": 0.26, "band_gap_with_spin_orbit_eV": 0.17, "magnetic_order": "antiferromagnetic"}, "notes_on_the_results": {"notes": ["With 1% less and more volume (steps of 0.01 in ln V), and the shape and atoms relaxed, in the same magnetic order, the pressure changes by +1.19 and −1.13 GPa, which is a bulk modulus of 116 GPa. Each 1% of volume changes a by 0.39%, b by 0.32% and c by 0.29%, and the angles too.", "The r²SCAN gap changes by −10 meV when squeezed and by +10 meV when stretched, so dE/d ln V is 0.99 eV and dE/dP is −8.5 meV per GPa.", "The least direct gap changes by −7 meV when squeezed and by +7 meV when stretched, so its dE/d ln V is 0.71 eV and its dE/dP is −6.1 meV per GPa.", "The integral of the spin density's size, which is 0.12 μB per atom, changes by −0.89% when squeezed and by +0.88% when stretched, so d ln m/d ln V is 0.88.", "A slope of under 1 eV in the volume is within the method's error, so even its sign is unsure.", "Spin–orbit coupling may invert the bands, and these values, which leave it out, could then be far off.", "The remaining notes are on the crystal's structure and ground state.", "In its magnetic order, a distortion strains the crystal by up to 0.2% and shifts atoms by up to 0.01 Å, which is averaged out in the structure that is given.", "Without a U, the gap in r²SCAN of a compound with moments on an open d shell can be several times too narrow."]}, "run_times": {"this_property": ["r²SCAN relaxation in a fixed cell, 9 runs (60 atoms, 60 k-points, spin-polarised): from 3.1 min (2 steps) to 7.2 min (7 steps) on 16 vCPUs (AMD EPYC), summing to 52 min.", "r²SCAN single point with band energies, 3 runs (60 atoms, 60 k-points, bands at 133 k-points, spin-polarised): 3.9 to 4.5 min each on 16 vCPUs (AMD EPYC), summing to 13 min.", "Together these used 17 vCPU-hours."]}}